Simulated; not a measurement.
{"formula": "La3Mg3PdIn2", "space_group": "P-62m", "property": "optical response and colour of a metal", "method": {"name": "r²SCAN", "program": "dft", "known_error": "In our tests on 21 metals, its reflectance near 633 nm missed the measured one by 4 percentage points in the median, but by 19 to 28 in copper, TiN and AuAl₂, and in an earlier test by 38 in VN."}, "notes": ["The spectrum is that of independent particles, without local fields or spin–orbit coupling. The free electrons' damping isn't calculated, but taken as 0.1 eV. The transitions between bands are smeared by 0.1 eV, and their lifetimes, which would smooth peaks and dips, are left out.", "A reflectance is a flat surface's at normal incidence, and the colour is that of its mirror reflection in daylight. They and ε are means over polarisations. The film is free-standing and has that mean ε, and the sunlight is AM1.5G. The sphere is far smaller than the wavelength, and a value for a range is a mean over photon energy.", "r²SCAN misplaces the f levels of La, so the transitions from or to them are unreliable.", "The lowest plasmon is taken as the first energy at which ε₁ rises through zero with an ε₂ under 2, or under 5 if that zero is sharp. The strongest peak of energy loss can lie far higher. Over 8 eV ε₁ often grazes zero, so the plasmon can be many eV wide, and another zero could have counted. Its energy hasn't been tested against measurement."], "structure": {"cell": {"a": 7.7, "c": 4.784}, "sites": [["La", "3f", 0.3992, 0, 0], ["Mg", "3g", 0.7715, 0, 0.5], ["Pd", "1a", 0, 0, 0], ["In", "2d", "1/3", "2/3", 0.5]], "relaxed_in": "r²SCAN", "starting_structure": "a calculated one from the Open Quantum Materials Database"}, "values": {"unscreened_plasma_energy_of_free_electrons_eV": 2.51, "least_unscreened_plasma_energy_over_polarisations_eV": 2.46, "polarisation_of_plasmon_and_onset": "none, as they are those of the mean ε", "lowest_plasmon_eV": 11.46, "interband_onset_eV": null, "reflectance_percent": {"450 nm": 54, "550 nm": 58, "633 nm": 59, "650 nm": 57}, "permittivity_at_633_nm": {"ε1": -4.3, "ε2": 21}, "interband_ε2": {"0.5 eV": 69, "0.75 eV": 41, "1 eV": 30, "1.25 eV": 24, "1.5 eV": 23, "2 eV": 21, "3 eV": 7.7, "5 eV": 6.4}, "plasmonic_quality_−ε1/ε2_at_633_nm": 0.2, "colour_CIELAB": {"L*": 81, "a*": -1, "b*": 5, "C*": 5}, "sunlight_absorbed_by_an_opaque_piece_percent": 42, "daylight_through_a_10_nm_film_percent": 27, "width_of_hyperbolic_range_eV": 0.0, "absorption_of_a_small_sphere_in_water_um2_per_um3": {"400 to 700 nm": 23, "700 to 1350 nm": 6.0}, "mean_interband_ε2_from_800_to_2500_nm": 34}, "ground_state": {"method": "r²SCAN", "program": "dft", "energy_above_hull_meV_per_atom": 30, "magnetic_order": "none"}, "notes_on_the_results": {"notes": ["The free electrons' plasma energy is 2.51 eV (2.5 across c and 2.6 along c). The mean ε₁ first rises through zero at 1.32 eV, but with an ε₂ of 24 that is too damped to count as a plasmon. The lowest zero that is sharp, or has little loss, is the plasmon at 11.46 eV.", "Up to 8 eV, the mean ε₂ of the transitions between bands has a local peak of 9.1 at 4.3 eV. It is already over 1 at 0.3 eV, the lowest energy that is looked at, so no onset is given. A clear window, in which it stays under 1 just above the plasmon, is looked for only where the plasmon lies under 5 eV.", "At 633 nm, by axis, ε is −7.7 + 22i across c and 2.6 + 19i along c. Depending on the polarisation, it reflects 63% across c and 50% along c, a contrast of 12 points by the unrounded values.", "Between 0.5 and 5 eV, a small sphere of it in water absorbs with its most prominent peak at 3.63 eV, where its cross-section for each volume is 57 μm² per μm³ and ε is −2.3 + 5.2i for the polarisation that absorbs most. By 5 eV that cross-section has risen further, to 77. The sphere's plasmon needs ε₁ near −3.5 and a small ε₂.", "From 3.17 eV to 3.99 eV, ε₁ is negative for one polarisation and positive for another, and that is the widest of several such stretches. But to count as hyperbolic it has to be larger in size than ε₂ in both, and no such range is 0.05 eV wide. Within that stretch it comes nearest at 3.45 eV, where ε is −3.6 + 6.4i across c and 3.8 + 6.7i along c."]}, "run_times": {"this_property": ["r²SCAN single point with independent-particle optics (9 atoms, 324 k-points, 164 bands, k·p interpolation between the k-points): 1.9 min on 4 vCPUs (AMD EPYC)."]}}